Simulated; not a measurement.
{"reaction": "Zr(SiMe3)Cl3 → ZrCl3 + SiMe3", "what": "Loss of SiMe3 from trichloro(trimethylsilyl)zirconium as a radical, in the gas", "ligands": {"SiMe3": "trimethylsilyl"}, "about": "Each species is calculated as one uncharged molecule in vacuum, in its lowest form found, whatever its form in a real solid, liquid or vapour. Molecules are chosen to fill series, and some have never been made.", "series": ["Loss of SiMe3 from M(SiMe3)Cl3 as a radical, in the gas", "Loss of X from ZrCl3X as a radical, in the gas", "Loss of SiMe3 from Zr(SiMe3)Z3 as a radical, in the gas"], "method": {"program": "The DFT code, in Gaussian basis sets, with all electrons and scalar relativity (X2C).", "structures": "Shapes, conformers and spins were searched with the learned potential OrbMol-v2. The lowest few of each spin were then relaxed in PBE0-D3(BJ), which also gave the harmonic vibrations. That used x2c-TZVPPall on C and H, and the energies' basis on other atoms.", "energies": "Single points on those structures, each with a search for lower electronic states, in x2c-TZVPPall (quadruple zeta from K on) with added diffuse functions, and with no counterpoise correction. Open shells are unrestricted, and so is a singlet where that lowers it. Each species has the spin that is lowest in ωB97M-V, which is the main method. ωB97M(2) is a double hybrid. Its second-order term can fail badly for a partly filled d shell, above all in the first row.", "CCSD(T)": "On restricted Hartree–Fock orbitals, in x2c-TZVPPall, plus MP2's change on going to x2c-QZVPPall with added diffuse functions. Hf to Hg instead have cc-pwCVTZ-PP and cc-pwCVQZ-PP, with core potentials. The valence is correlated, with any shells just under it, and the rest is frozen. It isn't extrapolated to a complete basis.", "thermal_terms": "An ideal gas at 1 bar, of rigid rotors with PBE0-D3(BJ)'s unscaled harmonic vibrations. The entropy of modes under about 100 cm⁻¹ is damped by Grimme's formula. Only one conformer counts, so entropies and free energies of floppy molecules are rough. All the methods share these terms, and the spin–orbit shift.", "charges_and_bond_orders": "Intrinsic charges and spin populations come from the DFT code's own form of intrinsic atomic orbitals, and bond orders are Wiberg–Mayer indices in similar orbitals.", "spin_orbit_coupling": "Its shift is that of self-consistent two-component PBE0, in a triple-zeta basis with spin–orbit core potentials on heavy atoms. A light degenerate radical has its first-order lowering instead, and a free F, Cl or Br atom has its hydride's shift plus that lowering (an atom's from the DFT code's built-in PBE atom)."}, "check_against_measurements": "This reaction counts as unchecked, as the check had too few cases like it. On 30 measured transition metals' bond enthalpies (nearly all to F, Cl or methyl, and none of them to Zr or Hf), ωB97M-V is off by a mean of 18 kJ/mol (4.8%), and passes the marks that were set beforehand.", "check_of_the_search": "Of 139 random reactions that were searched again, with 2.5 times the effort and other random starts, 0 of 263 species and 2 of 32 saddles came out over 4 kJ/mol lower. The largest fall in a barrier was 41 kJ/mol (13%). The reaction enthalpies moved by a mean of 0.1 kJ/mol (0.04%). That leaves out 1 whose repeat hadn't ended.", "products_less_reactants": {"enthalpy_at_298_K_kJ_per_mol": {"ωB97M-V": 233.2, "PBE0-D3(BJ)": 227.5, "r²SCAN-D4": 217.4, "ωB97M(2)": 232.4, "CCSD(T)": 235.8}, "agreement": "The 5 values agree on its sign. They span 18 kJ/mol, or 8% of ωB97M-V's.", "its_parts_kJ_per_mol": {"ωB97M-V electronic energy": 239.4, "spin–orbit shift": -0.1, "PBE0-D3(BJ) zero-point energy": -4.8, "heating to 298 K": -1.4}, "PBE0-D3(BJ)_entropy_at_298_K_J_per_mol_K": 174, "ωB97M-V_Gibbs_energy_at_1_bar_kJ_per_mol": {"298 K": 181, "500 K": 144, "700 K": 106}, "D3(BJ)_dispersion's_part_of_PBE0's_value_kJ_per_mol": 19.2}, "the_broken_bond_in_PBE0-D3(BJ)": {"ligand": "SiMe3", "distances_Å": {"Zr–Si": 2.72}, "bond_order": 0.87, "relaxed_force_constant_N_per_m": 111, "ligand's_intrinsic_charge_e": -0.08, "ligand's_Bader_charge_e": -0.15, "electronic_energy_to_part_the_unrelaxed_fragments_kJ_per_mol": 238, "their_relaxation_afterwards_kJ_per_mol": {"the rest": -5, "the ligand": 0}}, "ceilings_on_the_rate": {"method": "A rough ceiling, as no path was searched: the equilibrium constant, times the rate at which the two products would rejoin if every collision of hard spheres 5 Å across did so, and at most kT/h. A barrier to rejoining, a change of spin or the need to line up makes the real rate lower, perhaps by powers of ten. It's the forward rate alone, in the high-pressure limit, so a small molecule at a reactor's pressure can be far slower, and a surface far faster. The rates aren't checked against measurements, and an error of 10 kJ/mol changes one 8-fold at 300 °C. The methods share their entropies, whose error can be tenfold too, and isn't in the spread.", "200 °C": {"log10_of_the_rate_per_s": {"ωB97M-V": -6.7, "PBE0-D3(BJ)": -6.1, "r²SCAN-D4": -5.0, "ωB97M(2)": -6.6, "CCSD(T)": -7.0}, "spread_across_methods_in_powers_of_ten": 2.0, "in_ωB97M-V": {"set_by": "the products' parting", "ΔH_kJ_per_mol": 231, "log10_of_the_prefactor_of_exp(−ΔH/RT)_per_s": 18.8}}, "300 °C": {"log10_of_the_rate_per_s": {"ωB97M-V": -2.2, "PBE0-D3(BJ)": -1.6, "r²SCAN-D4": -0.7, "ωB97M(2)": -2.1, "CCSD(T)": -2.4}, "spread_across_methods_in_powers_of_ten": 1.7, "in_ωB97M-V": {"set_by": "the products' parting", "ΔH_kJ_per_mol": 229, "log10_of_the_prefactor_of_exp(−ΔH/RT)_per_s": 18.7}}, "400 °C": {"log10_of_the_rate_per_s": {"ωB97M-V": 1.0, "PBE0-D3(BJ)": 1.5, "r²SCAN-D4": 2.2, "ωB97M(2)": 1.1, "CCSD(T)": 0.8}, "spread_across_methods_in_powers_of_ten": 1.4, "in_ωB97M-V": {"set_by": "the products' parting", "ΔH_kJ_per_mol": 227, "log10_of_the_prefactor_of_exp(−ΔH/RT)_per_s": 18.7}}}, "species": [{"species": "Zr(SiMe3)Cl3", "name": "trichloro(trimethylsilyl)zirconium", "formula": "C3H9Cl3SiZr", "spin": "singlet", "starts_relaxed": {"by the learned potential": 16, "by DFT, until clearly higher": 1}, "in_PBE0-D3(BJ)": {"bonds_to_the_centre": [{"ligand": "SiMe3", "count": 1, "distances_Å": {"Zr–Si": 2.72}, "bond_order": 0.87, "relaxed_force_constant_N_per_m": 111, "ligand's_intrinsic_charge_e": -0.08}, {"ligand": "Cl", "count": 3, "distances_Å": {"Zr–Cl": 2.325}, "bond_order": 1.04, "relaxed_force_constant_N_per_m": 234, "ligand's_intrinsic_charge_e": -0.34}], "angles_degrees": {"Cl–Zr–Cl": [117], "Cl–Zr–Si": [100]}, "centre's_charge_e": {"intrinsic": 1.1, "Bader": 2.02}, "dipole_moment_D": 1.08, "highest_filled_level_eV": -6.8, "orbital_gap_eV": 4.35, "zero_point_energy_kJ_per_mol": 300.8, "entropy_at_298_K_J_per_mol_K": 505, "strongest_harmonic_infrared_bands_[cm⁻¹,km/mol]": [[367, 20], [424, 202], [858, 333], [1263, 53], [3037, 26]], "atoms_Å": "Zr 0.000 0.000 0.000; C -0.456 3.463 -1.469; Si 0.628 1.955 -1.783; C 2.439 2.430 -1.579; C 0.336 1.324 -3.533; H -1.515 3.223 -1.585; H -0.209 4.255 -2.182; H -0.307 3.858 -0.462; H 2.641 2.806 -0.574; H 3.096 1.577 -1.761; H 2.700 3.216 -2.293; H 0.956 0.452 -3.750; H -0.708 1.045 -3.687; H 0.587 2.106 -4.257; Cl 1.492 -1.649 -0.678; Cl -2.242 -0.317 -0.529; Cl 0.474 1.108 1.988"}}, {"species": "ZrCl3", "name": "zirconium trichloride", "formula": "Cl3Zr", "spin": "doublet", "⟨S²⟩_in_ωB97M-V": 0.751, "starts_relaxed": {"by the learned potential": 16, "by DFT, until clearly higher": 5}, "in_PBE0-D3(BJ)": {"bonds_to_the_centre": [{"ligand": "Cl", "count": 3, "distances_Å": {"Zr–Cl": 2.327}, "bond_order": 1.03, "relaxed_force_constant_N_per_m": 235, "ligand's_intrinsic_charge_e": -0.36}], "angles_degrees": {"Cl–Zr–Cl": [120]}, "centre's_charge_e": {"intrinsic": 1.07, "Bader": 1.92}, "centre's_intrinsic_spin_population": 1.05, "dipole_moment_D": 0.0, "highest_filled_level_eV": -6.25, "orbital_gap_eV": 3.61, "zero_point_energy_kJ_per_mol": 8.6, "entropy_at_298_K_J_per_mol_K": 342, "strongest_harmonic_infrared_bands_[cm⁻¹,km/mol]": [[423, 245]], "atoms_Å": "Zr 0.000 0.000 0.000; Cl 0.529 -2.262 0.126; Cl -2.108 0.664 -0.728; Cl 1.581 1.598 0.600"}}, {"species": "SiMe3", "name": "trimethylsilyl radical", "formula": "C3H9Si", "smiles": "C[Si](C)C", "spin": "doublet", "⟨S²⟩_in_ωB97M-V": 0.751}], "run_times": ["search over shapes, conformers and spins, with the learned potential OrbMol-v2, 3 runs (4 to 17 atoms): 11 to 57 s each on 4 vCPUs (AMD EPYC).", "PBE0-D3(BJ) relaxations and vibrations, in the DFT code (17 atoms): 282 s on 8 vCPUs (AMD EPYC).", "single points in four functionals, with PBE0's charges and bond orders, in the DFT code (17 atoms): 354 s on 8 vCPUs (AMD EPYC).", "PBE0-D3(BJ) relaxations and vibrations, in the DFT code, 2 runs (4 to 13 atoms): 36 to 356 s each on 4 vCPUs (AMD EPYC).", "single points in four functionals, with PBE0's charges and bond orders, in the DFT code, 2 runs (4 to 13 atoms): 38 to 59 s each on 4 vCPUs (AMD EPYC).", "PBE0 single points without and with spin–orbit coupling, in the DFT code (17 atoms): 50 s on 8 vCPUs (Intel Xeon).", "CCSD(T) in a triple-zeta basis, and MP2 in a quadruple-zeta one, in the DFT code (17 atoms): 427 s on 32 vCPUs (AMD EPYC).", "PBE0 single points without and with spin–orbit coupling, in the DFT code, 2 runs (4 to 13 atoms): 22 to 27 s each on 4 vCPUs (AMD EPYC).", "CCSD(T) in a triple-zeta basis, and MP2 in a quadruple-zeta one, in the DFT code (4 atoms): 82 s on 8 vCPUs (AMD EPYC).", "CCSD(T) in a triple-zeta basis, and MP2 in a quadruple-zeta one, in the DFT code (13 atoms): 49 s on 16 vCPUs (AMD EPYC).", "PBE0-D3(BJ) single points of the two unrelaxed fragments, in the DFT code (4 atoms): 11 s on 4 vCPUs (AMD EPYC)."]}